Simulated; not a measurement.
{"formula": "CsAg2I2Br", "space_group": "P2_1/m", "property": "Bader charges", "method": {"name": "r²SCAN+rVV10, with Bader's analysis of the density", "program": "our DFT code", "known_error": "In our tests on over 100 crystals, our DFT code's and VASP's mean charges of an element differed by 0.01 e in the median, and by about 0.3 e at most, in perchlorates, where our DFT code's match a calculation with all the electrons."}, "notes": ["Sites are numbered by element in the order of the structure's list, and are given only where an element's atoms differ by 0.05 e or more.", "A Bader charge is not an oxidation state: in a salt it's usually smaller, and in an alloy it also counts how the atoms share the space.", "Our own script averages the atoms' charges, and gives any maximum of the density on a bond between two like atoms of a non-metal or metalloid to those atoms.", "The values leave out spin–orbit coupling.", "The remaining notes are on the crystal's structure and ground state.", "r²SCAN+rVV10 puts Cu's and Ag's filled d levels too high, so such a compound's gap is typically 1 to 2 eV too narrow, and can close.", "With spin–orbit coupling a gap in r²SCAN+rVV10 is usually too narrow, so it needn't be nearer the real one than the gap without."], "values": {"mean_charges_e": {"Cs": 0.84, "Ag": 0.33, "I": -0.43, "Br": -0.65}, "charges_of_unlike_sites_e": {"I1": -0.5, "I2": -0.36}, "mean_basin_volumes_Å3": {"Cs": 39.9, "Ag": 21.6, "I": 45.0, "Br": 38.5}}, "structure": {"cell": {"a": 8.124, "b": 6.196, "c": 8.832, "beta": 106.68}, "sites": [["Cs", "2e", 0.1272, 0.25, 0.3296], ["Ag", "4f", 0.3975, 0.5015, 0.8371], ["I", "2e", 0.6294, 0.25, 0.4339], ["I", "2e", 0.7087, 0.25, 0.9203], ["Br", "2e", 0.1087, 0.25, 0.75]], "relaxed_in": "r²SCAN+rVV10", "starting_structure": "a calculated one, made by putting other elements into a structure from the Materials Project or the Crystallography Open Database and relaxing it with the learned potential PET-OMat"}, "ground_state": {"method": "r²SCAN+rVV10", "program": "our DFT code", "energy_above_hull_meV_per_atom": 7, "magnetic_order": "none"}, "run_times": {"this_property": ["Our DFT code, r²SCAN+rVV10 single point with Bader charges (12 atoms, 90 k-points): 15 s on 16 vCPUs (Intel Xeon)."]}}